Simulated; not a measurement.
{"formula": "YCr3Fe9", "space_group": "Imm2", "property": "magnetocrystalline anisotropy and orbital moments", "method": {"name": "r²SCAN with spin–orbit coupling, in the projected form, by second variation, summed by tetrahedra, without the spins' canting", "program": "dft", "known_error": "On 20 ferromagnetic metals in our tests, given their measured structures and orders, it had the measured easy direction for 16 and the anisotropy constant within a factor of two for 10, but another order can reverse its sign. r²SCAN has no unique form for spins that can tilt. On 60 random magnets with small cells, in the DFT code but with smearing, older PAW data and coarser k-meshes, the spin–orbit part in its multicollinear form, which we trust less, differed from the projected form's by a median of 21%, and had the other sign for 6."}, "notes": ["The anisotropy field is 2K/M, the magnetic hardness is √(K/μ₀M²), and the bound on the energy product is for a coercivity as large as that field.", "The anisotropy is for 0 K, and includes the dipolar energy. We haven't tested the orbital moments against measurements.", "The remaining notes are on the crystal's structure and ground state.", "r²SCAN puts the magnetic metals Cr, Fe and Co too low in energy beside many of their compounds, so one that has been made can seem unstable, most of all where that element is among its competing phases.", "A non-collinear magnetic order, of which none was calculated, may be lower.", "r²SCAN can give a metal moments that are too large, or that the real one lacks, and can choose the wrong order."], "caution": "The crystal's structure or ground state is in some doubt; see the notes after the results.", "values": {"anisotropy_constant_MJ_per_m3": 0.22, "anisotropy_energy_meV_per_magnetic_atom": 0.02, "easy_axis": "[0 −0.38 1]", "hard_axis": "[0 1 0.37]", "direction_is_clear_of_the_k_point_error": true, "anisotropy_field_T": 0.45, "magnetic_hardness_parameter": 0.43, "bound_on_the_energy_product_kJ_per_m3": 283, "spin_magnetisation_T": 1.24, "orbital_moments_μB": {"spins along [0 −0.38 1]": {"Y": -0.007, "Cr1": -0.02, "Cr2": -0.018, "Fe1": 0.048, "Fe2": 0.046, "Fe3": 0.047, "Fe4": 0.044, "Fe5": 0.044}, "spins along a": {"Y": -0.005, "Cr1": -0.022, "Cr2": -0.016, "Fe1": 0.048, "Fe2": 0.044, "Fe3": 0.048, "Fe4": 0.048, "Fe5": 0.04}}}, "structure": {"cell": {"a": 4.848, "b": 8.468, "c": 8.617}, "sites": [["Y", "2a", 0, 0, 0], ["Cr", "2a", 0, 0, 0.367], ["Cr", "4d", 0, 0.3653, 0.0097], ["Fe", "2a", 0, 0, 0.6503], ["Fe", "2b", 0, 0.5, 0.2951], ["Fe", "2b", 0, 0.5, 0.7174], ["Fe", "4d", 0, 0.285, 0.5111], ["Fe", "8e", 0.2525, 0.2528, 0.2575]], "relaxed_in": "r²SCAN", "starting_structure": "a calculated one from the Materials Project"}, "ground_state": {"method": "r²SCAN", "program": "dft", "energy_above_hull_meV_per_atom": 96, "magnetic_order": "ferrimagnetic"}, "notes_on_the_results": {"notes": ["In the calculated order, spins are opposed in all of the Cr2–Cr2 pairs at 2.28 Å and in none of the Fe5–Fe5 pairs at 2.40 Å. An element's sites are numbered as they come in the structure. The real crystal's pattern can be another.", "Spin–orbit coupling is added to the collinear state by second variation. In r²SCAN the spin moments within atomic spheres are Y −0.34; Cr1 −3.00; Cr2 2.48 and −2.72; Fe1 2.92; Fe2 2.84; Fe3 2.83; Fe4 2.84 and 2.80; Fe5 2.59 μB. The magnetic atoms are taken to be those of Cr1, Cr2, Fe1, Fe2, Fe3, Fe4 and Fe5.", "The easiest direction is [0 −0.38 1]. Spins along a cost 0.0204 meV per magnetic atom more, and along [0 1 0.37], the hardest, 0.0480. The barrier between the first two is K = 0.222 MJ/m³, to within about 0.035 from the k-points and how they are summed. The order has less symmetry than the crystal, and these directions are for one of its domains.", "In meV per magnetic atom, the energy along a less that along [0 −0.38 1] is made of +0.0196 from spin–orbit coupling in second variation with smearing, +0.0032 from removing the smearing and −0.0024 from the dipolar fields between the atoms (without a sample's shape). Half the change in each element's spin–orbit energy is Y −0.0013, Cr −0.0009, Fe +0.0207. That splits what two elements cause together equally between them, and would add up to the first part if second order were exact.", "Orbital moments are means over a site's atoms, projected on orthogonalised (Löwdin) atomic orbitals, in second variation, and positive where parallel to the atom's spin.", "The dipolar part is summed over the spin density of the run without spin–orbit coupling. It leaves out each atom's field on itself, taking an atom to be all the points that lie nearest to it. With touching spheres as the atoms, it would be −0.0026 meV per magnetic atom, in place of −0.0024.", "In its projected form, r²SCAN sees the spin density only along the direction that is being tested, so a tilt of the spins away from that direction has no exchange field. Symmetry lets the spins cant when they lie along some of these directions. The projected form leaves out the energy of that canting, which can exceed the whole anisotropy, and reverse its sign.", "The finest k-mesh has 2,304 points. The directions' energies are summed on it by tetrahedra, which have no smearing but converge more slowly with the k-mesh. The density, the spin and orbital moments and the elements' shares have a Gaussian smearing of 0.1 eV. The PAW data and the cutoff, of 561 eV, are the defaults of the DFT code.", "The remaining notes are on the crystal's structure and ground state.", "In its magnetic order, a distortion shifts atoms by up to 0.06 Å, which is averaged out in the structure that is given."]}, "run_times": {"this_property": ["r²SCAN single point (13 atoms, 288 k-points, spin-polarised): 68 s on 8 vCPUs (Intel Xeon).", "NumPy and SciPy, dipolar sum over the spin density: 6 s on 8 vCPUs (Intel Xeon).", "r²SCAN single point with force-theorem magnetic anisotropy, continued from the converged state (13 atoms, 288 k-points, 2,304-point k-mesh for the non-self-consistent bands, spin-polarised): 13 min on 8 vCPUs (Intel Xeon).", "Together these used 1.9 vCPU-hours."]}}